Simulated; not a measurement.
{"material": "YNiSn", "space_group": "Pnma (62)", "method": "Plane-wave PAW DFT in our DFT code, on a perfect, fully ordered crystal, which may really be disordered, or stable only at another pressure or temperature. The main method, r²SCAN, relaxed it at 0 K within its space group, and searched its primitive cell for a lower electronic or magnetic state. Its Fermi surface is in r²SCAN, PBEsol, LAK (the meta-GGA of Lebeda, Aschebrock and Kümmel), HSE06 and r²SCAN with spin–orbit coupling, all from that structure and any moments, with no further search. Spin–orbit coupling is left out unless it's named. The interpolated bands were cut into sheets at a row of energies, for a thermal mean at 295 K, and Chambers's formula was summed over the electrons' semiclassical orbits on them, without magnetic breakdown. Except in any section on phonons, the scattering isn't calculated. Every state is assumed to have either the same mean free path λ or the same relaxation time, whose size then cancels from the weak-field Hall coefficient. In r²SCAN, PBEsol, LAK, HSE06 and r²SCAN with spin–orbit coupling the sheets are the program's coarser ones, since the run with the usual ones failed. The Hall tensors for assumed scattering in r²SCAN, PBEsol, LAK, HSE06 and r²SCAN with spin–orbit coupling, at 295 K, and any bands' parts of them, come instead from further runs, in which our own code summed the weak-field limit of Chambers's formula over the sheets' triangles, with no orbits. Those sheets were cut at the usual accuracy, though in PBEsol, LAK, HSE06 and r²SCAN with spin–orbit coupling without the program's optional refinement.", "definitions": "The Hall tensor R is that of E = (R B) × J, and is negative for electrons. Its mean is a third of its trace. The Hall density is 1/|eR|, from that mean, and counts the carriers only for a single round pocket. ρλ is the resistivity times an equal path, and its mean is that of the mean conductivity. The Hall mobility is the size of the mean R over the mean resistivity, so in an anisotropic metal it mixes directions. It's left out where the anisotropy is extreme, or puts it above the mobility for every choice of axes. The ballistic conductance is per area of the named plane. x lies along a, y in the plane of a and b, and z at right angles to both.", "tests": "Our tests, as shares of a Hall tensor's largest component (or of 0.5e-10 m³/C, if that is more), for assumed scattering: in the main method, finer meshes and sheets moved about 4,000 metals' tensors at 0 K by a median 0.3%, about one in 100 by over 10%, and the worst by 56%. Our own sum over the triangles stands in for the orbits where the usual sheets failed, where ρλ differs over tenfold between directions, or where the tensors at 0 and 295 K lie very far apart. In PBEsol, VASP with BoltzTraP2 repeated 131 cells of up to 8 atoms within a median 2.5% for equal paths and 5% for equal times, though a tenth were over about 20% off, and the worst 73%. The finer settings moved the mean transverse magnetoresistance at 100 T nm by a median 0.3% of itself and up to 20%, where it's over 0.001%. HSE06's k-mesh is twice as coarse as the others', and neither it nor the phonons' meshes were tested.", "lab_check": "Our Hall coefficients missed their lab check, which was fixed beforehand for equal paths. In 15 nonmagnetic compounds at room temperature, two of them silicides and none an aluminide, the main method's differed from the measured ones by a median 59%, with one sign wrong, and 5 of 14 elements' signs were wrong too. For equal times the compounds' differed by 57%, with no sign wrong. With the phonons' own scattering they differed by 39%, with no sign wrong, in the 14 that gave a value. Most of the measurements are of films or were read off figures, and three doubtful ones were left out. Other studies of three of our worst misses, which we looked for only afterwards, differ from those used by up to tenfold and lie nearer to ours, so these figures may overstate our errors up to twofold.", "series": ["Crystals in Pnma with 4 Ni, 4 Sn and 4 X in the primitive cell: Hall coefficients", "Crystals in Pnma with 4 Sn, 4 Y and 4 X in the primitive cell: Hall coefficients", "Crystals in Pnma with 4 Ni, 4 Y and 4 X in the primitive cell: Hall coefficients"], "doubts": ["Some of these results are doubtful; see the notes after them."], "with_the_phonons'_scattering": "Its phonons weren't calculated, so its stability is unchecked too.", "Hall_coefficient_at_295_K_for_assumed_scattering_1e-10_m3_C": {"r²SCAN": {"equal_mean_free_paths": {"field along a": 5.22, "field along b": -0.591, "field along c": 3.11, "mean": 2.58}, "equal_relaxation_times": {"field along a": 7.44, "field along b": -0.452, "field along c": 4.1, "mean": 3.69}}, "PBEsol": {"equal_mean_free_paths": {"field along a": 5.1, "field along b": -0.446, "field along c": 2.76, "mean": 2.47}, "equal_relaxation_times": {"field along a": 7.3, "field along b": -0.304, "field along c": 3.64, "mean": 3.55}}, "LAK": {"equal_mean_free_paths": {"field along a": 5.33, "field along b": -0.625, "field along c": 3.14, "mean": 2.62}, "equal_relaxation_times": {"field along a": 7.3, "field along b": -0.405, "field along c": 3.83, "mean": 3.58}}, "HSE06": {"equal_mean_free_paths": {"field along a": 5.3, "field along b": -0.727, "field along c": 3.03, "mean": 2.53}, "equal_relaxation_times": {"field along a": 7.39, "field along b": -0.289, "field along c": 3.74, "mean": 3.61}}, "r²SCAN with spin–orbit coupling": {"equal_mean_free_paths": {"field along a": 5.27, "field along b": -0.292, "field along c": 2.89, "mean": 2.62}, "equal_relaxation_times": {"field along a": 7.43, "field along b": -0.008, "field along c": 4.0, "mean": 3.81}}}, "its_mean_for_equal_paths": {"sign": "All 5 methods with a value have it positive, though they share that assumption.", "range_across_methods_1e-10_m3_C": 0.15, "as_percent_of_their_mean_size": 5.8}, "from_that_mean": {"r²SCAN": {"sign": "as of holes", "Hall_density_1e22_per_cm3": 2.42, "Hall_density_per_atom": 0.49, "Hall_mobility_for_each_nm_of_path_cm2_V_s": 1.46}, "PBEsol": {"sign": "as of holes", "Hall_density_1e22_per_cm3": 2.52, "Hall_density_per_atom": 0.511, "Hall_mobility_for_each_nm_of_path_cm2_V_s": 1.4}, "LAK": {"sign": "as of holes", "Hall_density_1e22_per_cm3": 2.39, "Hall_density_per_atom": 0.483, "Hall_mobility_for_each_nm_of_path_cm2_V_s": 1.48}, "HSE06": {"sign": "as of holes", "Hall_density_1e22_per_cm3": 2.46, "Hall_density_per_atom": 0.499, "Hall_mobility_for_each_nm_of_path_cm2_V_s": 1.44}, "r²SCAN with spin–orbit coupling": {"sign": "as of holes", "Hall_density_1e22_per_cm3": 2.38, "Hall_density_per_atom": 0.482, "Hall_mobility_for_each_nm_of_path_cm2_V_s": 1.46}}, "by_band_in_r²SCAN_for_equal_paths": {"about": "The bands near the Fermi level, upwards in energy, but for those with next to no part. Two that a screw axis sticks together on a face of the zone count as one.", "bands": [{"percent_of_the_conductivity": 11.2, "part_of_the_mean_Hall_coefficient_1e-10_m3_C": 1.87}, {"percent_of_the_conductivity": 46.4, "part_of_the_mean_Hall_coefficient_1e-10_m3_C": 1.24}, {"percent_of_the_conductivity": 42.4, "part_of_the_mean_Hall_coefficient_1e-10_m3_C": -0.531}]}, "magnetoresistance": {"about": "The rise of the resistivity in a field, in % and to no finer than 0.001, for equal paths. It depends only on the field times the path. A mean is over fields and currents along x, y and z. These values have no lab check.", "transverse_mean": {"r²SCAN": {"100 T nm": 2.3, "1000 T nm": 47.0}, "PBEsol": {"100 T nm": 2.4, "1000 T nm": 49.0}, "LAK": {"100 T nm": 2.2, "1000 T nm": 46.0}, "HSE06": {"100 T nm": 2.1, "1000 T nm": 45.0}, "r²SCAN with spin–orbit coupling": {"100 T nm": 3.1, "1000 T nm": 65.0}}, "longitudinal_mean": {"r²SCAN": {"100 T nm": 1.3, "1000 T nm": 25.0}, "PBEsol": {"100 T nm": 1.4, "1000 T nm": 25.0}, "LAK": {"100 T nm": 1.3, "1000 T nm": 24.0}, "HSE06": {"100 T nm": 1.3, "1000 T nm": 24.0}, "r²SCAN with spin–orbit coupling": {"100 T nm": 1.3, "1000 T nm": 21.0}}, "in_r²SCAN_at_100_T_nm": {"field along x": {"current along x": 1.7, "current along y": 0.44, "current along z": 4.1}, "field along y": {"current along x": 1.9, "current along y": 0.25, "current along z": 2.3}, "field along z": {"current along x": 3.9, "current along y": 0.9, "current along z": 2.1}}}, "Fermi_surface": {"r²SCAN": {"rho_lambda_1e-16_ohm_m2": {"along a": 21.9, "along b": 11.9, "along c": 24.6, "mean": 17.6}, "mean_speed_1e5_m_s": 4.48, "ballistic_conductance_1e15_S_m2": {"(001)": 0.335, "(100)": 0.378, "(010)": 0.539, "(110)": 0.497, "(101)": 0.361, "(011)": 0.506, "(111)": 0.475}}, "PBEsol": {"rho_lambda_1e-16_ohm_m2": {"along a": 21.1, "along b": 12.1, "along c": 24.9, "mean": 17.6}, "mean_speed_1e5_m_s": 4.12, "ballistic_conductance_1e15_S_m2": {"(001)": 0.333, "(100)": 0.386, "(010)": 0.535, "(110)": 0.496, "(101)": 0.366, "(011)": 0.503, "(111)": 0.475}}, "LAK": {"rho_lambda_1e-16_ohm_m2": {"along a": 21.9, "along b": 11.9, "along c": 24.8, "mean": 17.7}, "mean_speed_1e5_m_s": 4.56, "ballistic_conductance_1e15_S_m2": {"(001)": 0.334, "(100)": 0.378, "(010)": 0.54, "(110)": 0.497, "(101)": 0.361, "(011)": 0.506, "(111)": 0.475}}, "HSE06": {"rho_lambda_1e-16_ohm_m2": {"along a": 20.6, "along b": 12.2, "along c": 24.9, "mean": 17.6}, "mean_speed_1e5_m_s": 5.66, "ballistic_conductance_1e15_S_m2": {"(001)": 0.332, "(100)": 0.39, "(010)": 0.534, "(110)": 0.494, "(101)": 0.37, "(011)": 0.501, "(111)": 0.472}}, "r²SCAN with spin–orbit coupling": {"rho_lambda_1e-16_ohm_m2": {"along a": 22.3, "along b": 12.0, "along c": 25.5, "mean": 17.9}, "mean_speed_1e5_m_s": 4.41, "ballistic_conductance_1e15_S_m2": {"(001)": 0.326, "(100)": 0.369, "(010)": 0.535, "(110)": 0.492, "(101)": 0.353, "(011)": 0.501, "(111)": 0.47}}}, "at_0_K": {"Hall_coefficient_1e-10_m3_C": {"r²SCAN": {"equal_mean_free_paths": {"field along a": 5.43, "field along b": -1.09, "field along c": 3.76, "mean": 2.7}, "equal_relaxation_times": {"field along a": 7.89, "field along b": -0.915, "field along c": 4.35, "mean": 3.77}}}, "largest_change_of_a_component_with_finer_meshes_and_sheets_in_r²SCAN": {"equal_mean_free_paths": {"1e-10_m3_C": 0.011, "percent_of_the_largest_component": 0.2}, "equal_relaxation_times": {"1e-10_m3_C": 0.003, "percent_of_the_largest_component": 0.0}}}, "copper_calculated_likewise": {"Hall_coefficient_at_295_K_1e-10_m3_C": {"with_the_phonons'_scattering": {"r²SCAN": -0.399, "PBEsol": -0.389, "RPBE": -0.477}, "equal_mean_free_paths": {"r²SCAN": -0.357, "PBEsol": -0.358, "LAK": -0.35, "HSE06": -0.375}, "equal_relaxation_times": {"r²SCAN": -0.452, "PBEsol": -0.453, "LAK": -0.444, "HSE06": -0.472}}, "transverse_magnetoresistance_at_100_T_nm_percent": {"r²SCAN": 0.027, "PBEsol": 0.027, "LAK": 0.027, "HSE06": 0.028}}, "structure_in_r²SCAN": {"conventional_cell": {"lengths_A": [7.149, 4.4494, 7.6411], "angles_deg": [90.0, 90.0, 90.0]}, "primitive_vectors_A": [[7.149, 0.0, 0.0], [0.0, 4.4494, 0.0], [0.0, 0.0, 7.6411]], "fractional_sites": [["Y", 0.0135, 0.25, 0.2026], ["Y", 0.4865, 0.75, 0.7026], ["Y", 0.9865, 0.75, 0.7974], ["Y", 0.5135, 0.25, 0.2974], ["Ni", 0.3024, 0.25, 0.9153], ["Ni", 0.1976, 0.75, 0.4153], ["Ni", 0.6976, 0.75, 0.0847], ["Ni", 0.8024, 0.25, 0.5847], ["Sn", 0.1902, 0.25, 0.5873], ["Sn", 0.3098, 0.75, 0.0873], ["Sn", 0.8098, 0.75, 0.4127], ["Sn", 0.6902, 0.25, 0.9127]]}, "notes_on_the_results": {"doubts": ["In HSE06 the program warned of a possible lower state, with a gap or unpaired spins, though true metals can get that warning too. None was searched for.", "In r²SCAN its ρλ differs 2.1-fold between directions, so a polycrystal's Hall coefficient can lie far from this mean."]}, "run_times": ["r²SCAN relaxation of the crystal, with a search for lower electronic states, in our DFT code (12 atoms): 172 s on 32 vCPUs (AMD EPYC).", "r²SCAN Fermi sheets at 295 K, with their orbits in a magnetic field, in our DFT code, in which at least one calculation stopped for want of memory: 118 s on 16 vCPUs (AMD EPYC).", "r²SCAN Fermi sheets at 295 K, with their orbits in a magnetic field, in our DFT code (12 atoms): 44 s on 16 vCPUs (AMD EPYC).", "r²SCAN Fermi sheets at 0 K, with their orbits in a magnetic field, in our DFT code, 2 runs (12 atoms): 100 to 168 s each on 16 vCPUs (Intel Xeon).", "PBEsol Fermi sheets at 295 K, with their orbits in a magnetic field, in our DFT code, in which at least one calculation stopped for want of memory: 79 s on 16 vCPUs (AMD EPYC).", "PBEsol Fermi sheets at 295 K, with their orbits in a magnetic field, in our DFT code (12 atoms): 55 s on 16 vCPUs (Intel Xeon).", "LAK Fermi sheets at 295 K, with their orbits in a magnetic field, in our DFT code, in which at least one calculation stopped for want of memory: 123 s on 16 vCPUs (Intel Xeon).", "LAK Fermi sheets at 295 K, with their orbits in a magnetic field, in our DFT code (12 atoms): 139 s on 16 vCPUs (Intel Xeon).", "HSE06 Fermi sheets at 295 K, with their orbits in a magnetic field, in our DFT code, in which at least one calculation stopped for want of memory: 191 s on 16 vCPUs (Intel Xeon).", "HSE06 Fermi sheets at 295 K, with their orbits in a magnetic field, in our DFT code (12 atoms): 66 s on 16 vCPUs (Intel Xeon).", "r²SCAN with spin–orbit coupling Fermi sheets at 295 K, with their orbits in a magnetic field, in our DFT code, in which at least one calculation stopped for want of memory: 629 s on 16 vCPUs (Intel Xeon).", "r²SCAN with spin–orbit coupling Fermi sheets at 295 K, with their orbits in a magnetic field, in our DFT code (12 atoms): 103 s on 16 vCPUs (AMD EPYC).", "r²SCAN Fermi sheets at 295 K, for the sum over their triangles, in our DFT code (12 atoms): 234 s on 16 vCPUs (AMD EPYC).", "PBEsol Fermi sheets at 295 K, for the sum over their triangles, in our DFT code (12 atoms): 22 s on 16 vCPUs (AMD EPYC).", "LAK Fermi sheets at 295 K, for the sum over their triangles, in our DFT code (12 atoms): 38 s on 16 vCPUs (AMD EPYC).", "HSE06 Fermi sheets at 295 K, for the sum over their triangles, in our DFT code (12 atoms): 111 s on 16 vCPUs (AMD EPYC).", "r²SCAN with spin–orbit coupling Fermi sheets at 295 K, for the sum over their triangles, in our DFT code (12 atoms): 116 s on 16 vCPUs (AMD EPYC)."]}